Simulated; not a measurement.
{"formula": "ZrTiN2", "space_group": "R-3m", "property": "orbital make-up of the electronic states", "method": {"name": "r²SCAN, with Löwdin's projections of the states", "program": "our DFT code", "known_error": "In our tests on 61 crystals, our DFT code and VASP agreed within 0.05 eV on a centre and 1 point on a share nine times in ten, but another choice of orbitals often changes a share by 10 to 60% of itself, and typically moves a centre by 0.1 eV, or by 0.3 for an early metal's d and 0.7 for a metal's p."}, "notes": ["Our DFT code projects the states on free atoms' orbitals, made orthogonal by Löwdin's method, and our own script averages over energy, so counts and shares are approximate.", "A shell's centre is the mean energy of the middle 80% of its filled states, over all its element's atoms, and its marks are the means around their 10% and 90% points. Its count includes its share of the bonds, so a formally empty shell has one too.", "What a shell has below the lowest energy that is counted, as in the 2s bands of N, O and F, is left out, so its count can be short.", "Energies are from the Fermi level, and states are counted down to −12 eV. A shell may have gaps between its marks, so its centre is a mean and needn't be a level. Weight in a distant band can pull a mark far out, and the centre too.", "Densities of states are of both spins, and are converged to about 5%, except beside narrow peaks and in dips. Those at the Fermi level are averaged over about 0.1 eV, so beside a steep edge they take in its tail.", "The rest of the states lies in shells that aren't named, such as most elements' outer s, or in no orbital, as between the atoms. Most metals' empty p shells aren't projected on, so their neighbours' counts and shares take in part of that weight."], "caution": "The crystal's structure or ground state is in some doubt; see the notes after the results.", "values": {"filled_shells": {"Zr 4d": {"electrons_per_atom": 2.4, "centre_eV": -4.49, "lower_mark_eV": -7.0, "upper_mark_eV": -0.6}, "Ti 3d": {"electrons_per_atom": 2.5, "centre_eV": -3.75, "lower_mark_eV": -6.4, "upper_mark_eV": -0.3}, "N 2p": {"electrons_per_atom": 4.2, "centre_eV": -5.35, "lower_mark_eV": -6.9, "upper_mark_eV": -3.6}}, "states_at_the_fermi_level_per_eV_per_atom": 0.39, "mean_states_per_eV_per_atom_in_ranges_from_the_fermi_level": {"−1.5 to 0 eV": 0.26, "−0.3 to 0 eV": 0.36, "0 to 0.3 eV": 0.42, "0 to 1.5 eV": 0.58}, "shares_at_the_fermi_level_percent": {"Ti 3d": 56, "Zr 4d": 27, "N 2p": 14, "the rest": 3}, "states_at_the_fermi_level_per_eV_per_atom_of_its_element": {"Zr 4d": 0.42, "Ti 3d": 0.88, "N 2p": 0.11}}, "structure": {"cell": {"a": 3.129, "c": 15.261}, "sites": [["Zr", "3a", 0, 0, 0], ["Ti", "3b", 0, 0, 0.5], ["N", "6c", 0, 0, 0.2445]], "relaxed_in": "r²SCAN", "starting_structure": "a calculated one from the Materials Project"}, "ground_state": {"method": "r²SCAN", "program": "our DFT code", "energy_above_hull_meV_per_atom": 60, "magnetic_order": "none"}, "notes_on_the_results": {"notes": ["Within 1.5 eV of the Fermi level the density of states, per eV and atom and averaged over about 0.1 eV, is highest (1.11) at the upper end of that range. Within 1.5 eV of the Fermi level it is lowest (0.15) at the lower end of that range.", "The remaining notes are on the crystal's structure and ground state.", "Learned potentials relaxed some other structures of this formula and put them higher, and DFT didn't calculate them, so one may still be lower."]}, "run_times": {"this_property": ["Our DFT code, r²SCAN single point with density of states (4 atoms, 13×13×13 k-mesh, 24×24×24 k-mesh for the density of states): 7 s on 16 vCPUs (AMD EPYC)."]}}